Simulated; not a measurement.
{"formula": "Rh8Pt2Sn", "space_group": "C2/m", "property": "relaxed structure and formation energy", "method": {"name": "r²SCAN", "program": "dft", "known_error": "On alloys and other crystals with few anions or none in our tests, it missed measured formation enthalpies by 0.05 eV per atom and volumes by 1.5% on average. Its competing phases and elements may have used any of our builds. Put on one zero, their energies agreed within 0.13 meV per atom in nine of ten, but about one magnetic run in fifty ended in another state."}, "notes": ["A learned potential took the relaxation's first steps, and DFT finished it. No distortion of lower symmetry was looked for, except any that an order of spins or orbitals brings, so the crystal may be unstable against one.", "The values with spin–orbit coupling rest on a further run, with no atom moved. All the others leave it out.", "The hull is built from a list of measured and predicted phases of these elements, in the same method. Most of those were relaxed by a learned potential and then loosely by DFT, which in a few left the potential's cell as it was.", "In our tests the cohesive energies of 22 transition metals missed by 0.4 eV per atom on average, and a compound carries its elements' errors in proportion.", "The states at the Fermi level are averaged over about 0.1 eV.", "A label such as Rh1 counts that element's sites, in the structure's order.", "The formation energy is relative to fcc Rh, fcc Pt and grey Sn.", "Our list of phases has no other structure of this formula, so none was compared.", "r²SCAN puts grey tin, the reference for Sn, about 0.1 eV per atom too far below white tin, the metal (against the real difference in Mehl et al., arXiv:2010.07168). So a metal's formation energy can be about 0.1 eV too high for each Sn atom, as our fit to measured intermetallics also finds, with a wide scatter. That changes its energy above the hull only where elemental Sn is a competing phase."], "values": {"formation_energy_eV_per_atom": -0.105, "energy_above_hull_meV_per_atom": 34, "cohesive_energy_eV_per_atom": 5.39, "band_gap_eV": 0.0, "states_at_fermi_level_per_eV_per_atom": 1.26, "unenhanced_sommerfeld_coefficient_mJ_per_K2_per_mol_of_atoms": 2.96, "density_g_per_cm3": 13.88, "volume_Å3_per_atom": 14.49, "magnetic_order": "none", "formation_energy_with_spin_orbit_eV_per_atom": -0.107, "band_gap_with_spin_orbit_eV": 0.0, "states_at_fermi_level_with_spin_orbit_per_eV_per_atom": 1.25, "dimensions_of_bonding": 3, "is_polar": false, "nearest_neighbours_Å": {"Rh–Rh": 2.66, "Rh–Pt": 2.69, "Rh–Sn": 2.74}, "neighbours": {"Rh1": "8 Rh at 2.71 to 2.75 Å, 3 Pt (2 at 2.72 and 1 at 2.78 Å) and 1 Sn at 2.74 Å [cuboctahedron]", "Rh2": "8 Rh at 2.71 to 2.77 Å, 3 Pt (1 at 2.71 and 2 at 2.73 Å) and 1 Sn at 2.74 Å [cuboctahedron]", "Rh3": "7 Rh at 2.71 to 2.79 Å, 3 Pt (1 at 2.72 and 2 at 2.74 Å) and 2 Sn at 2.75 Å [cuboctahedron]", "Rh4": "9 Rh at 2.66 to 2.79 Å, 1 Pt at 2.69 Å and 2 Sn at 2.76 Å [cuboctahedron]", "Pt": "10 Rh at 2.69 to 2.78 Å and 2 Pt at 2.78 Å [cuboctahedron]", "Sn": "12 Rh (4 at 2.74, 4 at 2.75 and 4 at 2.76 Å) [cuboctahedron]"}, "shortest_distances_of_other_pairs_Å": {"Sn–Sn": 3.88, "Pt–Sn": 3.89}, "lowest_mixture_of_other_formulas": [{"formula": "Rh", "share_of_atoms": 0.636}, {"formula": "Pt2RhSn", "space_group": "P4/mmm", "share_of_atoms": 0.364, "formation_energy_eV_per_atom": -0.384, "structure_is_from": "OQMD"}], "energy_above_that_mixture_meV_per_atom": 34}, "structure": {"cell": {"a": 13.925, "b": 3.877, "c": 6.117, "beta": 105.19}, "sites": [["Rh", "4i", 0.0905, 0, 0.4561], ["Rh", "4i", 0.183, 0, 0.9128], ["Rh", "4i", 0.362, 0, 0.8154], ["Rh", "4i", 0.4554, 0, 0.279], ["Pt", "4i", 0.2751, 0, 0.3616], ["Sn", "2a", 0, 0, 0]], "relaxed_in": "r²SCAN", "before_relaxation": {"source": "a calculated one from the Alexandria database", "space_group": "C2/m", "cell": {"a": 14.064, "b": 3.918, "c": 6.174, "beta": 105.22}, "sites": [["Rh", "4i", 0.0908, 0, 0.4567], ["Rh", "4i", 0.1829, 0, 0.9122], ["Rh", "4i", 0.3619, 0, 0.8152], ["Rh", "4i", 0.4551, 0, 0.2788], ["Pt", "4i", 0.2748, 0, 0.3616], ["Sn", "2a", 0, 0, 0]]}}, "notes_on_the_results": {"notes": ["No lower state came from starting with parallel or opposed spins."]}, "run_times": {"relaxation_and_ground_state": ["The learned potential PET-MAD, first guess at the structure, which DFT may not use (11 atoms): 12 s on 4 vCPUs (AMD EPYC).", "r²SCAN single point, 2 runs (11 atoms): 23 s (225 k-points, light settings) and 27 s (72 k-points, spin-polarised) on 4 vCPUs (Intel Xeon).", "r²SCAN single point, 19 runs (11 atoms): from 12 s to 31 s (both of those: 225 k-points, spin-polarised, light settings) on 16 vCPUs (Intel Xeon), summing to 5.7 min.", "r²SCAN relaxation (11 atoms, 240 k-points, 5 steps): 19 s on 16 vCPUs (Intel Xeon).", "r²SCAN single point with band energies (11 atoms, 336 k-points, bands at 404 k-points): 19 s on 16 vCPUs (Intel Xeon).", "r²SCAN single point with density of states (11 atoms, 135 k-points, 1,080-point k-mesh for the density of states): 18 s on 16 vCPUs (Intel Xeon).", "r²SCAN+SOC single point with density of states (11 atoms, 135 k-points, 1,080-point k-mesh for the density of states): 85 s on 16 vCPUs (Intel Xeon).", "Together these used 2.2 vCPU-hours."]}}